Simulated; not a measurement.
{"formula": "Sc2Ti4O9", "space_group": "Cc", "property": "orbital make-up of the electronic states", "method": {"name": "r²SCAN+U (U = 1.4 eV on Ti), with Löwdin's projections of the states", "program": "our DFT code", "known_error": "In our tests on eleven compounds of Cr to Ni, VASP's U, which acts on other orbitals than our DFT code's, gave the d states 1 to 9 points more of the valence edge, in one made the lowest empty state another band's, and moved the d states' centre up by up to 0.4 eV and the anion's p down by up to 0.6 in the five where those were compared, while another choice of orbitals often changes a share by 10 to 60% of itself."}, "notes": ["Our DFT code projects the states on free atoms' orbitals, made orthogonal by Löwdin's method, and our own script averages over energy, so counts and shares are approximate.", "A shell's centre is the mean energy of the middle 80% of its filled states, over all its element's atoms, and its marks are the means around their 10% and 90% points. Its count includes its share of the bonds, so a formally empty shell has one too.", "What a shell has below the lowest energy that is counted, as in the 2s bands of N, O and F, is left out, so its count can be short.", "Energies are from the valence-band top, and states are counted down to −12 eV. A shell may have gaps between its marks, so its centre is a mean and needn't be a level. Weight in a distant band can pull a mark far out, and the centre too.", "The U lowers the filled states of the shell that it acts on and raises the empty ones, so these figures depend on its size.", "The shares of the highest filled and the lowest empty state are means over any states that are degenerate with them. Those within 0.3 eV can differ, since a flatter band nearby can outweigh that state.", "The rest of the states lies in shells that aren't named, such as most elements' outer s, or in no orbital, as between the atoms. Most metals' empty p shells aren't projected on, so their neighbours' counts and shares take in part of that weight.", "The d shell of Sc is wide enough to take in part of the neighbours' states, so its weight in the filled states can be too high.", "The remaining notes are on the crystal's structure and ground state.", "r²SCAN+U can choose the wrong magnetic order, or give one to a crystal that really has none.", "A U can give moments to a compound with one d electron that really has none, as it does the metal SrVO₃, and VO₂, whose ions really pair.", "With a U, an order of the d orbitals can distort a crystal far more than it really does."], "caution": "The crystal's structure or ground state is in some doubt; see the notes after the results.", "values": {"filled_shells": {"Sc 3d": {"electrons_per_atom": 1.2, "centre_eV": -5.37, "lower_mark_eV": -6.7, "upper_mark_eV": -3.0}, "Ti 3d": {"electrons_per_atom": 2.1, "centre_eV": -3.42, "lower_mark_eV": -6.5, "upper_mark_eV": -0.1}, "O 2p": {"electrons_per_atom": 5.0, "centre_eV": -4.95, "lower_mark_eV": -6.5, "upper_mark_eV": -3.5}}, "shares_within_0.3_eV_of_the_valence_band_top_percent": {"Ti 3d": 82, "O 2p": 13, "Sc 3d": 3, "the rest": 2}, "shares_within_0.3_eV_of_the_conduction_band_bottom_percent": {"Ti 3d": 76, "Sc 3d": 16, "O 2p": 6, "the rest": 2}, "shares_of_the_highest_filled_state_percent": {"Ti 3d": 82, "O 2p": 14, "Sc 3d": 3, "the rest": 1}, "shares_of_the_lowest_empty_state_percent": {"Ti 3d": 75, "Sc 3d": 18, "O 2p": 4, "the rest": 2}}, "structure": {"cell": {"a": 9.053, "b": 5.235, "c": 14.09, "beta": 90.23}, "sites": [["Sc", "4a", 0, 0.0077, 0], ["Sc", "4a", 0.004, 0.0194, 0.2896], ["Ti", "4a", 0.174, 0.4944, 0.4586], ["Ti", "4a", 0.1755, 0.4867, 0.6618], ["Ti", "4a", 0.3366, 0.0157, 0.1276], ["Ti", "4a", 0.3434, 0.0079, 0.3306], ["O", "4a", 0.0013, 0.304, 0.8917], ["O", "4a", 0.0155, 0.3446, 0.5668], ["O", "4a", 0.1548, 0.1617, 0.3977], ["O", "4a", 0.1707, 0.2142, 0.0583], ["O", "4a", 0.1935, 0.1302, 0.7285], ["O", "4a", 0.3191, 0.3338, 0.5618], ["O", "4a", 0.3305, 0.3233, 0.2274], ["O", "4a", 0.3513, 0.342, 0.8951], ["O", "4a", 0.49, 0.1353, 0.7264]], "relaxed_in": "r²SCAN+U (U = 1.4 eV on Ti)", "starting_structure": "a calculated one from the Alexandria database"}, "ground_state": {"method": "r²SCAN+U", "program": "our DFT code", "energy_above_hull_meV_per_atom": 24, "magnetic_order": "antiferromagnetic"}, "notes_on_the_results": {"notes": ["The remaining notes are on the crystal's structure and ground state.", "The crystal's relaxation began in space group P-3c1 with 30 atoms in the primitive cell, and didn't keep that symmetry.", "The electrons with a U may settle in several states, and this is the lowest that a search found in this cell."]}, "run_times": {"this_property": ["Our DFT code, r²SCAN+U single point with density of states (60 atoms, 45 k-points, 264-point k-mesh for the density of states, spin-polarised): 9.6 min on 16 vCPUs (AMD EPYC)."]}}